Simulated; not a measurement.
{"formula": "LiNb13O33", "space_group": "C2/m", "property": "orbital make-up of the electronic states", "method": {"name": "r²SCAN, with Löwdin's projections of the states", "program": "our DFT code", "known_error": "In our tests on 61 crystals, our DFT code and VASP agreed within 0.05 eV on a centre and 1 point on a share nine times in ten, but another choice of orbitals often changes a share by 10 to 60% of itself, and typically moves a centre by 0.1 eV, or by 0.3 for an early metal's d and 0.7 for a metal's p."}, "notes": ["Our DFT code projects the states on free atoms' orbitals, made orthogonal by Löwdin's method, and our own script averages over energy, so counts and shares are approximate.", "A shell's centre is the mean energy of the middle 80% of its filled states, over all its element's atoms, and its marks are the means around their 10% and 90% points. Its count includes its share of the bonds, so a formally empty shell has one too.", "What a shell has below the lowest energy that is counted, as in the 2s bands of N, O and F, is left out, so its count can be short.", "Energies are from the valence-band top, and states are counted down to −12 eV. A shell may have gaps between its marks, so its centre is a mean and needn't be a level. Weight in a distant band can pull a mark far out, and the centre too.", "The shares of the highest filled and the lowest empty state are means over any states that are degenerate with them. Those within 0.3 eV can differ, since a flatter band nearby can outweigh that state.", "The rest of the states lies in shells that aren't named, such as most elements' outer s, or in no orbital, as between the atoms. Most metals' empty p shells aren't projected on, so their neighbours' counts and shares take in part of that weight.", "The remaining notes are on the crystal's structure and ground state.", "The gap in r²SCAN is typically 20 to 30% too narrow, by our tests."], "values": {"filled_shells": {"Nb 4d": {"electrons_per_atom": 2.5, "centre_eV": -3.94, "lower_mark_eV": -5.5, "upper_mark_eV": -2.1}, "O 2p": {"electrons_per_atom": 4.8, "centre_eV": -2.66, "lower_mark_eV": -5.0, "upper_mark_eV": -0.9}}, "shares_within_0.3_eV_of_the_valence_band_top_percent": {"O 2p": 98, "Nb 4d": 1, "the rest": 1}, "shares_within_0.3_eV_of_the_conduction_band_bottom_percent": {"Nb 4d": 95, "O 2p": 4, "the rest": 1}, "shares_of_the_highest_filled_state_percent": {"O 2p": 98, "Nb 4d": 1, "the rest": 1}, "shares_of_the_lowest_empty_state_percent": {"Nb 4d": 98, "O 2p": 2}}, "structure": {"cell": {"a": 22.475, "b": 3.811, "c": 15.458, "beta": 91.85}, "sites": [["Li", "2a", 0, 0, 0], ["Nb", "2d", 0, 0.5, 0.5], ["Nb", "4i", 0.2081, 0, 0.1255], ["Nb", "4i", 0.2754, 0, 0.363], ["Nb", "4i", 0.3448, 0, 0.5957], ["Nb", "4i", 0.3644, 0, 0.0314], ["Nb", "4i", 0.4137, 0, 0.8248], ["Nb", "4i", 0.4295, 0, 0.2714], ["O", "2c", 0, 0, 0.5], ["O", "4i", 0.0709, 0, 0.7467], ["O", "4i", 0.1093, 0, 0.1622], ["O", "4i", 0.152, 0, 0.9969], ["O", "4i", 0.1795, 0, 0.3998], ["O", "4i", 0.2326, 0, 0.2355], ["O", "4i", 0.2493, 0, 0.6375], ["O", "4i", 0.2779, 0, 0.0692], ["O", "4i", 0.3048, 0, 0.4738], ["O", "4i", 0.3188, 0, 0.8892], ["O", "4i", 0.3465, 0, 0.3055], ["O", "4i", 0.3717, 0, 0.7136], ["O", "4i", 0.4006, 0, 0.1341], ["O", "4i", 0.4179, 0, 0.5486], ["O", "4i", 0.4335, 0, 0.9564], ["O", "4i", 0.4652, 0, 0.3801], ["O", "4i", 0.4885, 0, 0.7907]], "relaxed_in": "r²SCAN", "starting_structure": "a calculated one from the Materials Project"}, "ground_state": {"method": "r²SCAN", "program": "our DFT code", "energy_above_hull_meV_per_atom": 22, "magnetic_order": "none"}, "run_times": {"this_property": ["Our DFT code, r²SCAN single point with density of states (47 atoms, 147 k-points, 900-point k-mesh for the density of states): 7.3 min on 16 vCPUs (AMD EPYC)."]}}